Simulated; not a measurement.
{"formula": "YCu2AgP2", "space_group": "P-3m1", "property": "band gap", "method": {"name": "HSE06, without phonons or spin–orbit coupling", "program": "dft", "known_error": "In our tests HSE06 closed several narrow gaps, of up to 0.3 eV, and an optical one of 0.75 eV. A zero can also be false where the real crystal has a lower symmetry."}, "values": {"band_gap_eV": 0.0}, "structure": {"cell": {"a": 3.962, "c": 7.245}, "sites": [["Y", "1a", 0, 0, 0], ["Cu", "2d", "1/3", "2/3", 0.2866], ["Ag", "1b", 0, 0, 0.5], ["P", "2d", "1/3", "2/3", 0.7603]], "relaxed_in": "r²SCAN", "starting_structure": "a calculated one from the Open Quantum Materials Database"}, "ground_state": {"method": "r²SCAN", "program": "dft", "energy_above_hull_meV_per_atom": 65, "band_gap_eV": 0.0, "magnetic_order": "none"}, "run_times": {"this_property": ["HSE06 single point with band energies (6 atoms, 196 k-points, bands at 1 k-point): 13 s on 16 vCPUs (AMD EPYC)."]}}